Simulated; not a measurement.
{"formula": "Sr2MgSi2O7", "space_group": "P-42_1m", "property": "electronic permittivity and Born charges", "method": {"name": "HSE06 perturbation theory, with the ions held, on the structure from r²SCAN", "program": "dft", "known_error": "In our tests of HSE06 on 19 crystals without moments, the electronic permittivity was typically 2% from the measured one, and at worst 35% too low."}, "notes": ["The indices and the reflectance, at normal incidence, hold well below the gap and above the vibrations, and the polarisability is by Clausius and Mossotti's relation. A single permittivity is a mean over directions, and the single index and the reflectance follow from the mean electronic permittivity. The principal indices are listed lowest first, and the birefringence is their spread.", "Tensors have x along a and y in the plane of a and b, and a Born tensor is that of the atom at its site's listed position, with a row for each direction of the field. An element's sites are numbered in the structure's order.", "The structure's stability wasn't tested in HSE06.", "The remaining notes are on the crystal's structure and ground state.", "The gap in r²SCAN is typically 20 to 30% too narrow, by our tests."], "caution": "The crystal's structure or ground state is in some doubt; see the notes after the results.", "structure": {"cell": {"a": 8.013, "c": 5.163}, "sites": [["Sr", "4e", 0.1653, 0.6653, 0.492], ["Mg", "2a", 0, 0, 0], ["Si", "4e", 0.3613, 0.8613, 0.0561], ["O", "2c", 0, 0.5, 0.8369], ["O", "4e", 0.3601, 0.8601, 0.7454], ["O", "8f", 0.0794, 0.1899, 0.8019]], "relaxed_in": "r²SCAN", "starting_structure": "a measured one from the Crystallography Open Database"}, "values": {"electronic_permittivity": 2.63, "refractive_index": 1.62, "principal_refractive_indices": [1.619, 1.619, 1.632], "birefringence": 0.013, "reflectance_below_the_gap": 0.056, "electronic_polarisability_Å3_per_formula_unit": 14.0, "electronic_permittivity_tensor": [[2.62, 0, 0], [0, 2.62, 0], [0, 0, 2.66]], "born_charges_e": [{"site": "Sr", "mean": 2.43, "tensor": [[2.38, 0.29, -0.14], [0.29, 2.38, -0.14], [-0.03, -0.03, 2.54]]}, {"site": "Mg", "mean": 1.95, "tensor": [[2.14, -0.02, 0], [0.02, 2.14, 0], [0, 0, 1.57]]}, {"site": "Si", "mean": 2.86, "tensor": [[2.78, 0.1, 0.02], [0.1, 2.78, 0.02], [-0.03, -0.03, 3.01]]}, {"site": "O1", "mean": -1.9, "tensor": [[-2.06, 0.77, 0], [0.77, -2.06, 0], [0, 0, -1.58]]}, {"site": "O2", "mean": -1.79, "tensor": [[-1.54, -0.11, -0.04], [-0.11, -1.54, -0.04], [0, 0, -2.28]]}, {"site": "O3", "mean": -1.77, "tensor": [[-1.67, -0.09, 0.03], [-0.17, -2.0, -0.19], [0.02, -0.11, -1.63]]}]}, "ground_state": {"method": "r²SCAN", "program": "dft", "energy_above_hull_meV_per_atom": 0, "magnetic_order": "none"}, "notes_on_the_results": {"notes": ["The remaining notes are on the crystal's structure and ground state.", "Learned potentials relaxed some other structures of this formula and put them higher, and DFT didn't calculate them, so one may still be lower."]}, "run_times": {"this_property": ["HSE06 single point (24 atoms, 8 k-points): 18 s on 16 vCPUs (AMD EPYC).", "HSE06 DFPT permittivity and Born charges with their ground state (24 atoms, 8 k-points): 3.6 min on 16 vCPUs (AMD EPYC).", "Together these used 63 vCPU-minutes."]}}